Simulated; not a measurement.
{"material": "amorphous SiO₂/largely crystalline HfO₂ with an oxide layer of 75% Zr and 25% Sc", "family": "dipole layers between amorphous silica and largely crystalline hafnia", "design": {"dopant": "Zr", "codopant": "Sc", "share": 25}, "added_cations_1e14_per_cm2": {"Sc": 1.81, "Zr": 5.44}, "method": "Learned potentials made this structure. NEP89 quenched the two films, and PET-MAD relaxed them, and then, with every mass set to 25 u, melted the middle of the stack at 5000 K, held it at 3200 K for 4.5 ps, cooled it to 1400 K in 9 ps and then to 100 K, and relaxed it. r²SCAN at 500 eV (PAW, Γ point, dipole correction) then relaxed it for up to 12 steps, towards 0.12 eV/Å. Atoms tagged 0 stayed where the potentials put them, and those tagged 2 moved as one body. The undoped stacks' and crystalline oxides' values were calculated beforehand in the DFT code, with the same PAW files. A threshold shift is the vacuum step of a blank, which is the same stack with a layer of HfO₂, less this stack's.", "check_against_measurements": "This method missed its check: for six elements, differences between mean shifts were 0.32 V off, where 0.25 was allowed and predicting no change gives 0.44. That supports a large change's direction, and not its size. The other quantities are unchecked. Measured with Sc alone, in other stacks: −0.05 V for a whole film of its oxide, with fixed charge taken out (Adachi et al., ECS Transactions 11(4), 157, 2007). No measured shift was compared for Zr.", "limits": "There is no silicon channel, gate metal or fixed charge, and the layer was put at the interface by hand. The potentials have no explicit long-range electrostatics. PET-MAD's energies favour large dipoles more than r²SCAN's do, so it probably exaggerates differences between layers. The slab's free faces can set its gap. The melt's height is fixed by an assumed volume for each oxide, which the added thickness mostly repeats.", "note": "This is one small glass. Its step scatters from glass to glass by 0.6 to 1.2 V, depending on the layer, so only the mean of many is a prediction. A state's shares are as the DFT code divides it among the atoms, and another division would give other shares.", "zero_of_the_shifts": "The blank only adds HfO₂ to HfO₂, which should shift nothing, yet its vacuum step lies 0.26 ± 0.05 V from that of the stack with no layer, for an unknown cause. So the zero of these shifts is unsure by about that much, and those from the blank were mostly more negative than the measured ones. This layer's mean shift is negative from the blank and positive from the stack with no layer, so the calculation doesn't show which way it moves a threshold.", "threshold_shift_of_all_cells_V": {"mean": -0.095, "standard_error": 0.066, "cells": 127, "mean_from_the_stack_with_no_layer": 0.167}, "r2SCAN": {"vacuum_step_hafnia_less_silica_eV": -1.129, "slab_gap_eV": 4.449, "highest_filled_state_shares": {"O": 0.95, "Si": 0.0, "Hf": 0.04, "Zr": 0.0, "Sc": 0.0}, "lowest_empty_state_shares": {"O": 0.39, "Si": 0.0, "Hf": 0.6, "Zr": 0.0, "Sc": 0.0}, "threshold_shift_V": -0.288, "largest_force_left_eV_per_angstrom": 0.069, "dopants": {"Sc": {"effective_coordination_number": 6.05, "oxygen_bond_angstrom": 2.125, "share_of_its_oxygens_on_Si": 0.15, "share_of_its_oxygens_on_Hf": 0.77}, "Zr": {"effective_coordination_number": 4.91, "oxygen_bond_angstrom": 2.056, "share_of_its_oxygens_on_Si": 0.48, "share_of_its_oxygens_on_Hf": 0.44}}, "Si_O_Si_bridges": 41, "oxygens_on_one_Si": 15, "O_O_bonds": 0}, "structure_from_the_learned_potentials": {"cell_angstrom": [10.5, 10.5, 29.0], "elements": "O O O O O O Si O O O O O Si Si O O Si O O Si O O Si Si O O O Si O Si Si O O O O O Si O O O Si O O Si Si Si O Si Si Si Si Si O O Si Si O O O O O Si O O Si O O O O O O O Hf O Hf Hf O Hf Hf Hf O Hf O O O O O O O Hf Hf O Hf Hf O O O O Hf O O O Hf O O O O Hf O O O O O Hf O O O Hf Hf Hf O Hf O O O Hf Hf O O O O O O O O O O Hf Hf O O O Hf O Zr O O O O O Zr O Zr Zr O Zr Sc O O O O O O O O Zr Sc", "tags": "11011101000011110100001111110101011001101010001011111001111110011000000121112121222212212121211121221121211211122111211112222122112212222121112211111111111111111111111", "positions_angstrom": [[8.734, 4.475, 10.3], [3.371, 2.264, 17.818], [5.738, 10.232, 6.416], [4.2, 3.289, 12.37], [3.667, 2.868, 14.929], [4.089, 10.489, 10.771], [6.43, 6.566, 7.644], [1.221, 1.33, 15.974], [1.25, 0.537, 7.529], [0.655, 1.933, 5.409], [3.642, 8.702, 6.854], [6.142, 5.999, 9.166], [4.025, 4.063, 13.8], [4.913, 6.694, 10.256], [10.035, 1.386, 9.23], [5.815, 8.265, 10.384], [0.728, 7.141, 8.045], [2.165, 1.671, 9.671], [9.621, 7.134, 5.499], [8.644, 1.46, 8.384], [10.139, 5.967, 7.803], [3.02, 0.403, 5.736], [4.753, 3.759, 10.904], [10.176, 9.524, 12.9], [5.256, 6.633, 11.984], [3.101, 10.458, 14.633], [9.231, 7.219, 10.844], [3.49, 3.374, 16.525], [0.461, 9.756, 5.304], [5.126, 7.648, 13.322], [0.999, 1.764, 8.566], [4.15, 5.164, 10.396], [2.16, 6.698, 7.393], [0.996, 7.19, 9.681], [6.387, 3.979, 11.002], [4.944, 6.432, 6.93], [1.363, 0.512, 5.913], [7.601, 2.405, 9.18], [0.594, 0.139, 13.658], [7.773, 0.113, 8.158], [3.714, 1.132, 9.67], [8.379, 9.39, 5.987], [5.482, 4.66, 14.213], [7.14, 9.61, 7.044], [4.124, 10.233, 6.794], [3.674, 7.267, 7.565], [8.197, 2.236, 11.765], [10.28, 2.947, 6.394], [0.332, 7.257, 11.184], [7.644, 0.792, 12.25], [1.155, 5.423, 13.814], [7.779, 3.202, 10.555], [1.333, 9.147, 15.754], [0.056, 8.493, 7.45], [9.87, 8.713, 5.997], [5.438, 9.632, 11.157], [0.583, 8.757, 11.788], [0.769, 6.128, 12.322], [4.554, 2.493, 9.916], [0.375, 4.06, 14.308], [6.953, 1.818, 18.22], [9.252, 5.818, 6.447], [8.962, 2.128, 6.932], [6.422, 7.394, 14.283], [1.519, 0.095, 14.975], [9.746, 4.379, 5.803], [3.961, 7.389, 9.16], [6.796, 8.162, 7.708], [7.65, 5.815, 6.852], [4.055, 0.388, 8.287], [0.745, 3.134, 7.709], [2.759, 5.051, 13.709], [5.167, 6.773, 22.166], [8.738, 4.431, 19.79], [5.122, 0.637, 18.274], [8.698, 5.899, 18.302], [5.166, 2.889, 23.639], [6.784, 8.545, 19.62], [3.416, 4.185, 23.269], [1.619, 0.68, 18.261], [1.667, 2.89, 23.642], [6.918, 9.436, 23.267], [10.417, 0.407, 21.881], [6.916, 2.936, 21.685], [7.046, 7.152, 18.17], [5.169, 8.142, 23.637], [5.166, 0.082, 23.691], [4.991, 1.785, 19.962], [3.414, 2.935, 21.685], [1.579, 5.734, 18.126], [3.416, 9.436, 23.267], [8.575, 9.548, 19.598], [6.914, 4.186, 23.269], [10.353, 3.183, 19.618], [4.914, 4.104, 16.833], [1.503, 4.348, 19.672], [3.416, 0.408, 21.878], [6.668, 9.802, 17.88], [8.664, 6.772, 22.167], [10.42, 8.186, 21.681], [10.49, 10.003, 18.068], [8.725, 1.855, 20.077], [10.417, 9.433, 23.268], [1.766, 1.812, 19.982], [3.418, 5.658, 21.88], [10.209, 4.597, 17.614], [5.008, 9.6, 19.71], [1.666, 6.772, 22.165], [0.103, 2.088, 18.003], [5.483, 1.429, 16.251], [8.295, 3.969, 15.403], [8.667, 8.141, 23.638], [8.666, 0.082, 23.696], [7.08, 3.211, 19.658], [8.353, 6.626, 16.024], [5.35, 4.277, 19.809], [10.417, 2.933, 21.687], [8.602, 0.263, 17.765], [10.404, 8.514, 19.57], [3.45, 3.416, 19.673], [10.362, 7.186, 17.919], [5.168, 1.522, 22.167], [3.418, 8.185, 21.683], [1.666, 5.331, 23.692], [5.166, 5.332, 23.694], [5.357, 5.715, 18.197], [1.666, 1.522, 22.169], [8.668, 2.891, 23.642], [5.108, 7.062, 19.912], [4.972, 7.165, 16.776], [8.663, 5.332, 23.695], [6.915, 5.658, 21.88], [1.61, 7.048, 19.986], [6.92, 8.186, 21.682], [1.666, 8.14, 23.636], [6.919, 0.41, 21.879], [1.667, 0.081, 23.695], [3.279, 8.396, 19.472], [10.415, 4.186, 23.271], [3.458, 5.234, 18.652], [2.605, 7.515, 17.676], [8.797, 7.035, 20.029], [8.668, 1.523, 22.17], [10.414, 5.658, 21.881], [3.48, 8.419, 15.979], [8.725, 1.729, 16.325], [7.13, 4.531, 17.888], [6.754, 0.978, 13.592], [1.725, 9.637, 19.745], [8.614, 9.292, 16.38], [5.038, 0.566, 14.552], [5.185, 9.218, 12.744], [10.082, 7.888, 15.758], [10.28, 3.133, 16.036], [3.393, 10.052, 17.716], [7.329, 5.486, 14.513], [6.807, 8.217, 16.291], [2.102, 4.216, 16.655], [5.287, 9.418, 15.57], [3.766, 7.564, 14.176], [0.87, 6.48, 15.034], [9.629, 8.417, 13.929], [8.099, 5.577, 12.783], [8.904, 10.308, 12.314], [6.657, 0.188, 11.101], [7.745, 6.034, 10.953], [6.949, 2.882, 16.458]]}, "structure_after_r2SCAN": {"cell_angstrom": [10.5, 10.5, 29.0], "elements": "O O O O O O Si O O O O O Si Si O O Si O O Si O O Si Si O O O Si O Si Si O O O O O Si O O O Si O O Si Si Si O Si Si Si Si Si O O Si Si O O O O O Si O O Si O O O O O O O Hf O Hf Hf O Hf Hf Hf O Hf O O O O O O O Hf Hf O Hf Hf O O O O Hf O O O Hf O O O O Hf O O O O O Hf O O O Hf Hf Hf O Hf O O O Hf Hf O O O O O O O O O O Hf Hf O O O Hf O Zr O O O O O Zr O Zr Zr O Zr Sc O O O O O O O O Zr Sc", "tags": "11011101000011110100001111110101011001101010001011111001111110011000000121112121222212212121211121221121211211122111211112222122112212222121112211111111111111111111111", "positions_angstrom": [[8.735, 4.548, 10.202], [3.378, 2.306, 17.64], [5.738, 10.232, 6.416], [4.226, 3.263, 12.272], [3.677, 2.889, 14.785], [4.111, 10.589, 10.777], [6.43, 6.566, 7.644], [1.272, 1.389, 15.802], [1.25, 0.537, 7.529], [0.655, 1.933, 5.409], [3.642, 8.702, 6.854], [6.142, 5.999, 9.166], [4.062, 4.081, 13.676], [4.95, 6.721, 10.226], [10.034, 1.383, 9.227], [5.804, 8.353, 10.286], [0.728, 7.141, 8.045], [2.167, 1.693, 9.664], [9.621, 7.134, 5.499], [8.644, 1.46, 8.384], [10.139, 5.967, 7.803], [3.02, 0.403, 5.736], [4.779, 3.785, 10.829], [10.196, 9.589, 12.766], [5.412, 6.687, 11.898], [3.115, 10.514, 14.403], [9.254, 7.308, 10.814], [3.496, 3.409, 16.365], [0.461, 9.756, 5.304], [5.206, 7.712, 13.215], [0.999, 1.764, 8.566], [4.166, 5.21, 10.411], [2.16, 6.698, 7.393], [1.022, 7.202, 9.655], [6.408, 3.992, 10.953], [4.944, 6.432, 6.93], [1.363, 0.512, 5.913], [7.601, 2.438, 9.133], [0.582, 0.238, 13.506], [7.773, 0.113, 8.158], [3.721, 1.184, 9.639], [8.379, 9.39, 5.987], [5.524, 4.668, 14.077], [7.14, 9.61, 7.044], [4.124, 10.233, 6.794], [3.674, 7.267, 7.565], [8.28, 2.298, 11.681], [10.28, 2.947, 6.394], [0.359, 7.326, 11.141], [7.68, 0.865, 12.14], [1.223, 5.484, 13.731], [7.81, 3.261, 10.486], [1.356, 9.225, 15.574], [0.056, 8.493, 7.45], [9.87, 8.713, 5.997], [5.472, 9.716, 11.065], [0.636, 8.849, 11.667], [0.812, 6.219, 12.274], [4.556, 2.562, 9.794], [0.416, 4.132, 14.17], [6.95, 1.86, 18.038], [9.252, 5.818, 6.447], [8.962, 2.128, 6.932], [6.497, 7.444, 14.163], [1.55, 0.165, 14.79], [9.746, 4.379, 5.803], [3.961, 7.389, 9.16], [6.796, 8.162, 7.708], [7.65, 5.815, 6.852], [4.055, 0.388, 8.287], [0.745, 3.134, 7.709], [2.818, 5.092, 13.58], [5.172, 6.84, 21.963], [8.743, 4.489, 19.596], [5.123, 0.686, 18.091], [8.708, 5.952, 18.106], [5.171, 2.956, 23.436], [6.781, 8.594, 19.43], [3.421, 4.252, 23.066], [1.635, 0.734, 18.072], [1.672, 2.957, 23.438], [6.923, 9.503, 23.064], [10.422, 0.473, 21.678], [6.921, 3.002, 21.482], [7.048, 7.197, 17.987], [5.174, 8.208, 23.434], [5.171, 0.148, 23.488], [4.987, 1.846, 19.766], [3.42, 3.001, 21.481], [1.597, 5.786, 17.911], [3.422, 9.503, 23.064], [8.576, 9.598, 19.414], [6.919, 4.252, 23.066], [10.37, 3.253, 19.42], [4.915, 4.141, 16.67], [1.514, 4.416, 19.473], [3.422, 0.474, 21.674], [6.671, 9.847, 17.696], [8.67, 6.838, 21.964], [10.425, 8.253, 21.477], [10.494, 10.072, 17.888], [8.743, 1.91, 19.856], [10.422, 9.5, 23.065], [1.77, 1.875, 19.791], [3.423, 5.725, 21.677], [10.221, 4.655, 17.431], [5.01, 9.661, 19.524], [1.671, 6.838, 21.962], [0.151, 2.162, 17.809], [5.492, 1.464, 16.071], [8.342, 3.992, 15.248], [8.672, 8.207, 23.435], [8.671, 0.149, 23.493], [7.092, 3.276, 19.455], [8.405, 6.665, 15.879], [5.364, 4.339, 19.615], [10.422, 3.0, 21.484], [8.594, 0.308, 17.613], [10.419, 8.578, 19.381], [3.455, 3.487, 19.488], [10.38, 7.248, 17.743], [5.173, 1.589, 21.963], [3.423, 8.252, 21.479], [1.671, 5.398, 23.489], [5.171, 5.398, 23.49], [5.363, 5.759, 18.001], [1.672, 1.588, 21.966], [8.673, 2.958, 23.439], [5.11, 7.123, 19.716], [4.977, 7.211, 16.59], [8.668, 5.398, 23.492], [6.92, 5.724, 21.676], [1.624, 7.116, 19.79], [6.925, 8.253, 21.478], [1.671, 8.207, 23.433], [6.924, 0.476, 21.676], [1.672, 0.148, 23.491], [3.287, 8.449, 19.28], [10.421, 4.252, 23.068], [3.465, 5.302, 18.46], [2.61, 7.575, 17.48], [8.805, 7.095, 19.83], [8.674, 1.59, 21.967], [10.419, 5.725, 21.678], [3.485, 8.463, 15.798], [8.75, 1.762, 16.172], [7.146, 4.576, 17.676], [6.796, 1.075, 13.48], [1.741, 9.696, 19.548], [8.632, 9.326, 16.225], [5.051, 0.604, 14.374], [5.282, 9.282, 12.656], [10.124, 7.952, 15.623], [10.31, 3.176, 15.874], [3.405, 10.099, 17.512], [7.368, 5.509, 14.409], [6.827, 8.277, 16.136], [2.111, 4.249, 16.481], [5.295, 9.463, 15.402], [3.813, 7.602, 13.999], [0.977, 6.531, 14.976], [9.686, 8.456, 13.786], [8.185, 5.589, 12.706], [8.897, 10.33, 12.189], [6.68, 0.285, 10.99], [7.782, 6.102, 10.912], [6.974, 2.891, 16.264]]}, "run_times": ["melt and quench of 2 cells with the learned potential PET-MAD, 64 runs (167 atoms): 2,352 to 5,204 s each on 4 vCPUs (AMD EPYC, Intel Xeon).", "r²SCAN relaxation, 128 runs (167 atoms): 99 to 1,208 s each on 16 vCPUs (AMD EPYC, Intel Xeon).", "HSE06 single point, 4 runs (167 atoms): 460 to 646 s each on 16 vCPUs (AMD EPYC)."]}